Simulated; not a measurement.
{"formula": "RhSi", "space_group": "Pnma", "property": "Seebeck coefficient against doping and temperature", "of": {"carriers": "electrons"}, "method": {"name": "Boltzmann equation at a constant relaxation time, on HSE06's bands with spin–orbit coupling, as our own script fitted them to its levels and r²SCAN's", "program": "Our DFT code and BoltzTraP2 26.3.1", "known_error": "In our tests on five undoped semimetals at 300 K, it had the wrong sign in two, and missed the measured coefficients by 8 to 79 μV/K, while it gave another, Fe₂VAl, a false gap of about 1 eV. In later tests with our DFT code on ScAs and WSi₂, whose bands overlap by over 1 eV, it had the right signs, and missed their small coefficients by up to 7 μV/K. Our only test on a doped crystal whose bands overlap by over 0.1 eV in r²SCAN was Cu₃SbSe₄, which is really a semiconductor, and there it missed measured coefficients by up to 370 μV/K."}, "notes": ["BoltzTraP2 interpolated the bands from 815 k-points that symmetry leaves distinct, and misses further points near the edges by about 6 meV.", "Each mass is that of one parabolic band with as many electrons and the same conductivity or Seebeck coefficient. Those are of the electrons alone, and count the undoped crystal's own among them.", "The values without an axis are for grains of all orientations side by side.", "While one sign of carrier conducts, the coefficient depends on how the relaxation time changes with energy, and not on its length. The second set of values has scattering in proportion to the density of states, which in doped crystals missed measurements by more, nearly always falling short, and sometimes had the wrong sign. Among undoped semimetals it had the measured sign in CoSi, NbP, NbAs, TaAs and ScAs, but on r²SCAN's bands not in Fe₂VAl.", "Doping only moves the Fermi level in the static crystal's bands, which is crude at 10²¹ per cm³. Phonon drag and polarons are left out, and whether the crystal can be so doped or so heated isn't calculated."], "caution": "Some of these results are doubtful; see the notes after them.", "values": {"net_doping_per_cm3": [1e+18, 1e+19, 1e+20, 1e+21], "seebeck_coefficient_microvolt_per_K": {"300 K": [-23, -23, -22, -10], "600 K": [-26, -26, -26, -24], "900 K": [-25, -25, -26, -31]}, "seebeck_coefficient_with_scattering_by_density_of_states_microvolt_per_K": {"300 K": [-8, -8, -8, -2], "600 K": [-17, -17, -17, -16], "900 K": [-31, -31, -31, -35]}, "seebeck_coefficient_by_axis_microvolt_per_K": {"a": {"300 K": [4, 4, 4, 4], "600 K": [14, 14, 13, 2], "900 K": [27, 27, 25, 4]}, "b": {"300 K": [-37, -37, -35, -18], "600 K": [-48, -48, -47, -38], "900 K": [-51, -51, -51, -49]}, "c": {"300 K": [2, 2, 3, 10], "600 K": [13, 13, 12, 10], "900 K": [20, 20, 20, 14]}}, "conductivity_over_relaxation_time_1e18_per_ohm_m_s": {"300 K": [120, 120, 120, 140], "600 K": [120, 120, 120, 140], "900 K": [130, 130, 130, 140]}, "conductivity_over_relaxation_time_by_axis_1e18_per_ohm_m_s": {"a": {"300 K": [29, 29, 29, 28], "600 K": [30, 30, 30, 29], "900 K": [33, 33, 32, 31]}, "b": {"300 K": [230, 230, 240, 310], "600 K": [230, 230, 240, 290], "900 K": [240, 240, 250, 290]}, "c": {"300 K": [100, 100, 100, 94], "600 K": [100, 100, 100, 94], "900 K": [100, 100, 100, 97]}}, "undoped_seebeck_coefficient_microvolt_per_K": {"300 K": -23, "600 K": -26, "900 K": -25}, "undoped_seebeck_coefficient_with_scattering_by_density_of_states_microvolt_per_K": {"300 K": -8, "600 K": -17, "900 K": -31}, "undoped_seebeck_coefficient_by_axis_microvolt_per_K": {"a": {"300 K": 4, "600 K": 14, "900 K": 27}, "b": {"300 K": -37, "600 K": -48, "900 K": -51}, "c": {"300 K": 2, "600 K": 13, "900 K": 20}}, "undoped_conductivity_over_relaxation_time_1e18_per_ohm_m_s": {"300 K": 120, "600 K": 120, "900 K": 130}, "undoped_conductivity_over_relaxation_time_by_axis_1e18_per_ohm_m_s": {"a": {"300 K": 29, "600 K": 30, "900 K": 33}, "b": {"300 K": 230, "600 K": 230, "900 K": 240}, "c": {"300 K": 100, "600 K": 100, "900 K": 100}}, "undoped_carriers_of_each_sign_per_cm3": {"300 K": 7e+20, "600 K": 8.1e+20, "900 K": 9.9e+20}, "fermi_level_above_the_conduction_band_bottom_eV": {"300 K": [0.25, 0.25, 0.26, 0.32], "600 K": [0.25, 0.25, 0.25, 0.32], "900 K": [0.25, 0.25, 0.25, 0.32]}, "conductivity_mass_in_electron_masses": {"300 K": [0.28, 0.28, 0.28, 0.33], "600 K": [0.32, 0.32, 0.32, 0.37], "900 K": [0.37, 0.37, 0.38, 0.42]}, "seebeck_mass_in_electron_masses": {"300 K": [1.7, 1.7, 1.7, 1.2], "600 K": [1.5, 1.5, 1.5, 1.3], "900 K": [1.4, 1.4, 1.4, 1.3]}, "highest_power_factor_over_relaxation_time_1e10_W_per_m_K2_s": {"300 K": 6.2, "600 K": 8.8, "900 K": 13}, "doping_at_that_power_factor_per_cm3": {"300 K": 1e+17, "600 K": 3e+20, "900 K": 1e+21}, "seebeck_coefficient_at_that_power_factor_microvolt_per_K": {"300 K": -23, "600 K": -26, "900 K": -31}, "overlap_of_these_bands_eV": 0.42}, "structure": {"cell": {"a": 5.545, "b": 3.089, "c": 6.379}, "sites": [["Rh", "4c", 0.0021, 0.25, 0.2026], ["Si", "4c", 0.1838, 0.25, 0.5568]], "relaxed_in": "r²SCAN", "starting_structure": "a calculated one from the Materials Project"}, "ground_state": {"method": "r²SCAN", "program": "our DFT code", "energy_above_hull_meV_per_atom": 0, "magnetic_order": "none"}, "notes_on_the_results": {"notes": ["The bands are r²SCAN's, corrected by a fit to HSE06's own levels at 102 k-points. Near the edges the fit misses a point that is left out of it by about 22 meV, on average.", "The bands have an overlap of 0.42 eV, against an overlap of 0.27 eV in r²SCAN with spin–orbit coupling. A narrow gap or an overlap can change much with the method, and these results with it. HSE06 was made self-consistent on a thin k-mesh, which can widen a narrow gap by about 0.05 eV.", "Within 0.3 eV of their bottom, the conduction bands have minima at the zone-boundary point k = (0.5, 0.5, 0) (one valley, shared by 2 bands). Here k is in the reciprocal axes of the conventional cell. Near the valence band's top the fit misses one of HSE06's own levels by 28 meV. Near the conduction band's bottom the fit misses one of HSE06's own levels by 41 meV, so a valley there may be only the fit's, and the electrons' masses and coefficients may be well off. Valleys with a barrier of under 15 meV between them count as one.", "If the real crystal has a gap, even HSE06 may leave it too narrow or closed, since the structure was relaxed without one, which can move the bonds that set it.", "The undoped crystal's own electrons and holes change the coefficient by 10 μV/K or more up to 10²¹ per cm³ at 300 K, up to 10²¹ at 600 K and up to 10²¹ at 900 K, and the second set's often at heavier doping and lower temperature too. Those values hang on the overlap, and on giving electrons and holes the same relaxation time.", "The undoped values hang on the overlap, and the coefficient above all on the assumption that electrons and holes have the same relaxation time.", "The highest power factor is sought among the dopings of 10¹⁷ to 10²¹ per cm³ that give the coefficient the carriers' own sign, and leave the Fermi level within 0.5 eV of the overlap. At 300 and 900 K it is still rising at one of those limits. At 300, 600 and 900 K its coefficient is under 100 μV/K in size, so the carriers' own conduction of heat would leave a poor thermoelectric.", "The remaining notes are on the crystal's structure and ground state.", "Only estimates put some other structures of this formula higher, so one may still be lower. They rest partly on a stored DFT result in VASP's r²SCAN, shifted by a fit to the scale of our DFT code's r²SCAN, and partly on a structure that a learned potential relaxed, and DFT didn't."]}, "run_times": {"this_property": ["Our DFT code, r²SCAN+SOC single point with band energies, 11 runs (8 atoms, 480 k-points): from 13 s (bands at 14 k-points) to 39 s (bands at 125 k-points) on 16 vCPUs (AMD EPYC), summing to 3.6 min.", "Gaussian-process model of a hybrid's correction to the bands, 5 runs: 2 to 5 s each on 4 vCPUs (Intel Xeon), summing to 15 s.", "Our DFT code, HSE06+SOC single point with band energies, 4 runs (8 atoms, 32 k-points, light settings): from 4.4 min (bands at 20 k-points) to 6.7 min (bands at 28 k-points) on 16 vCPUs (AMD EPYC), summing to 21 min.", "BoltzTraP2, band interpolation and Boltzmann transport (8 atoms, 10 bands, 815 irreducible k-points): 40 s on 4 vCPUs (Intel Xeon).", "BoltzTraP2, band interpolation and search for valleys (8 atoms, 10 bands, 815 irreducible k-points): 35 s on 4 vCPUs (Intel Xeon).", "Together these used 6.6 vCPU-hours."]}}